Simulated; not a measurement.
{"formula": "NbNi4Ru", "space_group": "F-43m", "property": "orbital make-up of the electronic states", "method": {"name": "r²SCAN, with Löwdin's projections of the states", "program": "our DFT code", "known_error": "In our tests on 61 crystals, our DFT code and VASP agreed within 0.05 eV on a centre and 1 point on a share nine times in ten, but another choice of orbitals often changes a share by 10 to 60% of itself, and typically moves a centre by 0.1 eV, or by 0.3 for an early metal's d and 0.7 for a metal's p."}, "notes": ["Our DFT code projects the states on free atoms' orbitals, made orthogonal by Löwdin's method, and our own script averages over energy, so counts and shares are approximate.", "A shell's centre is the mean energy of the middle 80% of its filled states, over all its element's atoms, and its marks are the means around their 10% and 90% points. Its count includes its share of the bonds, so a formally empty shell has one too.", "Energies are from the Fermi level, and states are counted down to −12 eV, or −17 for Nb 4d. A shell may have gaps between its marks, so its centre is a mean and needn't be a level. Weight in a distant band can pull a mark far out, and the centre too.", "Densities of states are of both spins, and are converged to about 5%, except beside narrow peaks and in dips. Those at the Fermi level are averaged over about 0.1 eV, so beside a steep edge they take in its tail.", "The rest of the states lies in shells that aren't named, such as most elements' outer s, or in no orbital, as between the atoms. Most metals' empty p shells aren't projected on, so their neighbours' counts and shares take in part of that weight.", "The remaining notes are on the crystal's structure and ground state.", "r²SCAN can give a metal moments that are too large, or that the real one lacks, and can choose the wrong order."], "caution": "The crystal's structure or ground state is in some doubt; see the notes after the results.", "values": {"filled_shells": {"Nb 4d": {"electrons_per_atom": 4.3, "centre_eV": -2.78, "lower_mark_eV": -5.1, "upper_mark_eV": -0.5}, "Ni 3d": {"electrons_per_atom": 8.8, "centre_eV": -2.27, "lower_mark_eV": -4.2, "upper_mark_eV": -0.6}, "Ru 4d": {"electrons_per_atom": 7.4, "centre_eV": -2.35, "lower_mark_eV": -4.7, "upper_mark_eV": -0.4}}, "states_at_the_fermi_level_per_eV_per_atom": 1.13, "mean_states_per_eV_per_atom_in_ranges_from_the_fermi_level": {"−1.5 to 0 eV": 1.87, "−0.3 to 0 eV": 1.29, "0 to 0.3 eV": 0.58, "0 to 1.5 eV": 0.65}, "shares_at_the_fermi_level_percent": {"Ni 3d": 57, "Ru 4d": 22, "Nb 4d": 14, "the rest": 8}, "states_at_the_fermi_level_per_eV_per_atom_of_its_element": {"Nb 4d": 0.93, "Ni 3d": 0.96, "Ru 4d": 1.48}}, "structure": {"cell": {"a": 6.609}, "sites": [["Nb", "4a", 0, 0, 0], ["Ni", "16e", 0.6242, 0.6242, 0.6242], ["Ru", "4c", 0.25, 0.25, 0.25]], "relaxed_in": "r²SCAN", "starting_structure": "a calculated one from the Alexandria database"}, "ground_state": {"method": "r²SCAN", "program": "our DFT code", "energy_above_hull_meV_per_atom": 27, "magnetic_order": "ferromagnetic"}, "notes_on_the_results": {"notes": ["Within 1.5 eV of the Fermi level the density of states, per eV and atom and averaged over about 0.1 eV, is highest (2.42) at −1.15 eV. It stays above half of that from −1.88 to −0.28 eV, which reaches beyond those 1.5 eV. Within 1.5 eV of the Fermi level it is lowest (0.41) at +0.20 eV.", "The remaining notes are on the crystal's structure and ground state.", "The ground state leaves out spin–orbit coupling, which is strong on Ru, and can change or remove the moments, and with them the order and any gap."]}, "run_times": {"this_property": ["Our DFT code, r²SCAN single point with density of states (6 atoms, 9×9×9 k-mesh, 17×17×17 k-mesh for the density of states, spin-polarised): 72 s on 4 vCPUs (AMD EPYC)."]}}